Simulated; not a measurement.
{"formula": "Ti2NbRh3", "space_group": "P4/mmm", "property": "Bader charges", "method": {"name": "r²SCAN, with Bader's analysis of the density", "program": "our DFT code", "known_error": "In our tests on over 100 crystals, our DFT code's and VASP's mean charges of an element differed by 0.01 e in the median, and by about 0.3 e at most, in perchlorates, where our DFT code's match a calculation with all the electrons."}, "notes": ["Sites are numbered by element in the order of the structure's list, and are given only where an element's atoms differ by 0.05 e or more.", "A Bader charge is not an oxidation state: in a salt it's usually smaller, and in an alloy it also counts how the atoms share the space.", "Our own script averages the atoms' charges, and gives any maximum of the density on a bond between two like atoms of a non-metal or metalloid to those atoms.", "Electrons between the atoms, as in an electride, count as an atom's unless the density has a maximum there."], "structure": {"cell": {"a": 2.939, "c": 10.438}, "sites": [["Ti", "2g", 0, 0, 0.3387], ["Nb", "1a", 0, 0, 0], ["Rh", "1d", 0.5, 0.5, 0.5], ["Rh", "2h", 0.5, 0.5, 0.1884]], "relaxed_in": "r²SCAN", "starting_structure": "a calculated one from the Alexandria database"}, "values": {"mean_charges_e": {"Ti": 1.46, "Nb": 1.01, "Rh": -1.31}, "charges_of_unlike_sites_e": {"Rh1": -1.4, "Rh2": -1.26}, "mean_basin_volumes_Å3": {"Ti": 9.2, "Nb": 14.7, "Rh": 19.1}}, "ground_state": {"method": "r²SCAN", "program": "our DFT code", "energy_above_hull_meV_per_atom": 32, "magnetic_order": "none"}, "run_times": {"this_property": ["Our DFT code, r²SCAN single point with Bader charges (6 atoms, 972 k-points): 18 s on 4 vCPUs (AMD EPYC)."]}}